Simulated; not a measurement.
{"formula": "Na2NpSe3", "space_group": "C2/m", "property": "effective masses", "method": {"name": "r²SCAN+rVV10 without spin–orbit coupling or phonons, as the bare bands' conductivity masses, averaged over each edge's carriers at 300 K", "program": "The DFT code and BoltzTraP2 26.3.1"}, "notes": ["A carrier's mass is the harmonic mean over directions.", "The distance to the next band is the least at one k-point, among the states within 0.1 eV of the edge.", "The masses are averaged over magnetic domains.", "The moments are held in their order, which a real crystal may have lost at 300 K. Another order, even of nearly the same energy, can halve or double a heavy mass.", "Values are capped at 50 mₑ. A heavier mass is only rough, and the interpolation's noise can make it far too light.", "In reality an actinide's 5f bands are much changed by spin–orbit coupling and by correlation, which are left out, so the figures for any edge that is made of them are only a rough guide.", "The remaining notes are on the crystal's structure and ground state.", "A partly filled 5f shell has several states in r²SCAN, and a calculation can end in one that is up to 0.1 eV per atom above the lowest, with another gap and another ranking of the magnetic orders.", "The ground state's moments on neptunium are the spins alone, without the orbital moments that spin–orbit coupling brings. The real moments on neptunium, and their order, may be quite different, or they may vanish.", "r²SCAN puts the filled 5f levels of neptunium too high and the empty ones too low, so the real gap may be much wider than r²SCAN's.", "With spin–orbit coupling a gap in r²SCAN+rVV10 is usually too narrow, so it needn't be nearer the real one than the gap without.", "r²SCAN+rVV10 can choose the wrong magnetic order, or give one to a crystal that really has none."], "caution": "Some of these results are doubtful; see the notes after them.", "structure": {"cell": {"a": 7.228, "b": 12.516, "c": 7.22, "beta": 109.56}, "sites": [["Na", "2a", 0, 0, 0], ["Na", "2d", 0, 0.5, 0.5], ["Na", "4g", 0, 0.3399, 0], ["Np", "4h", 0, 0.1673, 0.5], ["Se", "4i", 0.2264, 0, 0.7341], ["Se", "8j", 0.2452, 0.1763, 0.2664]], "relaxed_in": "r²SCAN+rVV10", "starting_structure": "a calculated one, made by putting other elements into a structure from the Materials Project or the Crystallography Open Database and relaxing it with the learned potential PET-OMat"}, "values": {"electron_mass_mₑ": "over 50", "electron_masses_by_direction_mₑ": {"along b": "over 50", "at 3° from a": "over 50", "at 3° from the normal to the ab plane": "over 50"}, "electron_density_of_states_mass_mₑ": 18, "effective_density_of_conduction_states_at_300_K_per_cm3": 2e+21, "distance_to_the_next_conduction_band_of_its_spin_eV": 0.07, "hole_mass_mₑ": 11, "hole_masses_by_direction_mₑ": {"along b": 9.1, "at 6° from [10−1]": 11, "at 6° from [101]": 15}, "hole_density_of_states_mass_mₑ": 9.0, "effective_density_of_valence_states_at_300_K_per_cm3": 6.8e+20, "distance_to_the_next_valence_band_of_its_spin_eV": 0.07}, "ground_state": {"method": "r²SCAN+rVV10", "program": "dft", "energy_above_hull_meV_per_atom": 0, "magnetic_order": "antiferromagnetic"}, "notes_on_the_results": {"notes": ["Electrons: 64 mₑ along b, 82 at 3° from a and 600 at 3° from the normal to the ab plane, with a harmonic mean of 100. Their density-of-states mass, with all bands and valleys, is 18.4 mₑ. At the edge's own wavevector, the next band of its spin lies 0.10 eV higher. Among the states within 0.1 eV of the edge, that vertical distance falls to about 0.07 eV.", "The gap of these bands, 1.17 eV, is well under HSE06's, 2.27, so their edges may be other states than the real ones, or have other shapes.", "The magnetic cell is twice as large as the crystal's primitive cell. That folds the bands, so the next band can be the same one, brought from another wavevector.", "The remaining notes are on the crystal's structure and ground state.", "The ground state's band edges weren't searched for again with spin–orbit coupling, so its gap with that may be too wide."], "on_the_method": {"known_error": "We have no test on magnets or on bands as narrow as its electrons' and holes', whose masses depend strongly on the functional, and whose real carriers often hop as small polarons."}}, "run_times": {"this_property": ["r²SCAN+rVV10 single point with band energies, 5 runs (24 atoms, 75 k-points, spin-polarised): from 11 min (bands at 151 k-points) to 16 min (bands at 320 k-points) on 16 vCPUs (AMD EPYC), summing to 66 min.", "BoltzTraP2, band interpolation and Boltzmann transport (24 atoms, 26 bands, 167 irreducible k-points): 6 s on 4 vCPUs (Intel Xeon).", "Together these used 18 vCPU-hours."]}}